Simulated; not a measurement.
{"formula": "KYbS2", "space_group": "R-3m", "property": "electric field gradients and quadrupole couplings", "method": {"name": "r²SCAN", "program": "dft", "known_error": "In our tests on 74 crystals, none a known magnet or with a U, 83 quadrupole couplings lay typically 10% from the measured ones, but small ones can be far off, and in four salts with nearly degenerate d orbitals Fe's Mössbauer splittings were mostly 1.6 to 3 times too large."}, "notes": ["The gradients are for atoms at rest. Vzz is the tensor's principal value of largest size. A coupling is the size of eQVzz/h, for the isotope's tabulated quadrupole moment Q (Stone, IAEA, INDC(NDS)-0833, 2021).", "Spin–orbit coupling is left out, which can move the gradients at and beside Yb. In our tests it moved some heavy elements' by next to nothing, and Bi's in Bi₂Se₃ by over half.", "The gradients are those of the magnetic state, whose order, uneven filling of the orbitals or slight distortion can give a site a gradient or an asymmetry that the structure's symmetry forbids. Where it makes a site's atoms differ, the largest is given. An NQR line leaves out the hyperfine field of that order, which would split it.", "The remaining notes are on the crystal's structure and ground state.", "r²SCAN binds trivalent Yb too weakly, by about 0.6 eV for each Yb atom beyond its usual error, and divalent YbCl₂ by 0.4, in our tests against measurement. It also puts Yb's filled 4f levels too high, which narrows the gap of a compound of divalent Yb or closes it.", "r²SCAN can give a metal moments that are too large, or that the real one lacks, and can choose the wrong order."], "caution": "Some of these results are doubtful; see the notes after them.", "values": {"sites": {"K": {"Vzz_1e21_V_per_m2": -2.02, "asymmetry": 0.0, "Vzz_axis": "along c", "isotope": "39K", "quadrupole_coupling_size_MHz": 2.95, "highest_NQR_line_MHz": 1.48}, "Yb": {"Vzz_1e21_V_per_m2": null}, "S": {"Vzz_1e21_V_per_m2": 1.66, "asymmetry": 0.06, "isotope": "33S", "quadrupole_coupling_size_MHz": 2.79, "highest_NQR_line_MHz": 1.4}}}, "structure": {"cell": {"a": 4.018, "c": 21.696}, "sites": [["K", "3a", 0, 0, 0], ["Yb", "3b", 0, 0, 0.5], ["S", "6c", 0, 0, 0.2327]], "relaxed_in": "r²SCAN", "starting_structure": "a measured one from the Crystallography Open Database"}, "ground_state": {"method": "r²SCAN", "program": "dft", "energy_above_hull_meV_per_atom": 0, "magnetic_order": "antiferromagnetic"}, "notes_on_the_results": {"notes": ["In 10²¹ V/m², Vzz comes out as +2.38 (asymmetry 0.14) at Yb. That isn't given as a value, since the f shell may be partly filled, and this calculation can't be relied on for which of its orbitals are filled.", "At S, a coarser mesh of k-points may change the gradient by up to a quarter, or by 0.04 × 10²¹ V/m² where it is small.", "The remaining notes are on the crystal's structure and ground state.", "With an open 4f shell on Yb, the crystal may really have a gap: in our tests r²SCAN left none in NaYbS₂, to which HSE06 gave 2.2 eV."]}, "run_times": {"this_property": ["r²SCAN single point with electric field gradients, 2 runs (16 atoms, spin-polarised): 68 s (210 k-points) and 2.2 min (448 k-points) on 16 vCPUs (AMD EPYC)."]}}